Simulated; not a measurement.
{"material": "amorphous SiO₂/largely crystalline HfO₂ with an oxide layer of 50% Mg and 50% W", "family": "dipole layers between amorphous silica and largely crystalline hafnia", "design": {"dopant": "Mg", "codopant": "W", "share": 50}, "added_cations_1e14_per_cm2": {"Mg": 3.63, "W": 3.63}, "method": "Learned potentials made this structure. NEP89 quenched the two films, and PET-MAD relaxed them, and then, with every mass set to 25 u, melted the middle of the stack at 5000 K, held it at 3200 K for 4.5 ps, cooled it to 1400 K in 9 ps and then to 100 K, and relaxed it. r²SCAN at 500 eV (PAW, Γ point, dipole correction) then relaxed it for up to 12 steps, towards 0.12 eV/Å. Atoms tagged 0 stayed where the potentials put them, and those tagged 2 moved as one body. The undoped stacks' and crystalline oxides' values were calculated beforehand in the DFT code, with the same PAW files. A threshold shift is the vacuum step of a blank, which is the same stack with a layer of HfO₂, less this stack's.", "check_against_measurements": "This method missed its check: for six elements, differences between mean shifts were 0.32 V off, where 0.25 was allowed and predicting no change gives 0.44. That supports a large change's direction, and not its size. The other quantities are unchecked. No measured shift was compared for W.", "limits": "There is no silicon channel, gate metal or fixed charge, and the layer was put at the interface by hand. The potentials have no explicit long-range electrostatics. PET-MAD's energies favour large dipoles more than r²SCAN's do, so it probably exaggerates differences between layers. The slab's free faces can set its gap. The melt's height is fixed by an assumed volume for each oxide, which the added thickness mostly repeats.", "note": "This is one small glass. Its step scatters from glass to glass by 0.6 to 1.2 V, depending on the layer, so only the mean of many is a prediction. A state's shares are as the DFT code divides it among the atoms, and another division would give other shares.", "zero_of_the_shifts": "The blank only adds HfO₂ to HfO₂, which should shift nothing, yet its vacuum step lies 0.26 ± 0.05 V from that of the stack with no layer, for an unknown cause. So the zero of these shifts is unsure by about that much, and those from the blank were mostly more negative than the measured ones. This layer's mean shift is negative from the blank and positive from the stack with no layer, so the calculation doesn't show which way it moves a threshold.", "threshold_shift_of_all_cells_V": {"mean": -0.218, "standard_error": 0.084, "cells": 128, "mean_from_the_stack_with_no_layer": 0.047}, "r2SCAN": {"vacuum_step_hafnia_less_silica_eV": -0.285, "slab_gap_eV": 2.898, "highest_filled_state_shares": {"Si": 0.0, "O": 0.96, "Hf": 0.04, "Mg": 0.0, "W": 0.0}, "lowest_empty_state_shares": {"Si": 0.0, "O": 0.4, "Hf": 0.02, "Mg": 0.01, "W": 0.57}, "threshold_shift_V": -1.807, "largest_force_left_eV_per_angstrom": 0.108, "dopants": {"Mg": {"effective_coordination_number": 4.31, "oxygen_bond_angstrom": 2.016, "share_of_its_oxygens_on_Si": 0.36, "share_of_its_oxygens_on_Hf": 0.43}, "W": {"effective_coordination_number": 4.29, "oxygen_bond_angstrom": 1.82, "share_of_its_oxygens_on_Si": 0.06, "share_of_its_oxygens_on_Hf": 0.5}}, "Si_O_Si_bridges": 45, "oxygens_on_one_Si": 6, "O_O_bonds": 0}, "structure_from_the_learned_potentials": {"cell_angstrom": [10.5, 10.5, 29.0], "elements": "Si O Si Si Si O O O O Si O O Si O O O O O Si O O Si O O Si Si O Si O Si O O O O Si O O Si O Si O O O Si Si O Si Si Si O Si O O O Si O O O O O O O O Si O O O O O Si O O O Hf Hf Hf Hf Hf Hf O Hf O Hf O O O O O Hf Hf O O O O Hf O O O Hf O O O O O Hf O O O O Hf Hf Hf Hf O O O O O O O O Hf O Hf O O O Hf O O O O Hf O O O O Hf O Hf O O Hf O O O O O O Mg O O W O W O O O O O W O O Mg O Mg W Mg", "tags": "111101100011101111100011001001100010010001111001001111000110010000110111121221211111212122211222211112121211212212112211112112211122112222221222111111111111111111111111", "positions_angstrom": [[8.564, 9.262, 13.676], [9.29, 10.22, 12.519], [6.586, 7.837, 11.763], [2.364, 7.376, 9.458], [8.864, 7.868, 6.356], [10.088, 2.156, 11.921], [1.625, 6.213, 10.299], [5.533, 2.681, 6.693], [7.373, 4.471, 6.053], [2.384, 2.802, 8.909], [7.011, 6.351, 15.537], [9.161, 3.722, 10.142], [5.744, 5.047, 11.676], [10.433, 10.126, 8.584], [4.754, 10.223, 10.508], [8.869, 0.96, 9.934], [9.726, 7.126, 10.399], [3.232, 1.68, 9.691], [8.337, 7.34, 9.463], [9.747, 3.645, 5.404], [7.304, 3.575, 8.497], [9.928, 2.061, 5.784], [6.711, 6.265, 12.111], [9.563, 8.046, 14.056], [4.35, 5.27, 8.813], [6.373, 3.944, 7.204], [2.664, 8.63, 10.426], [0.784, 9.171, 7.572], [3.167, 4.187, 8.694], [0.39, 6.38, 11.321], [0.13, 4.801, 11.861], [6.188, 0.344, 5.675], [8.029, 0.079, 7.52], [1.421, 7.861, 8.258], [10.477, 3.41, 10.958], [2.064, 2.247, 7.446], [4.922, 0.519, 8.027], [6.172, 2.27, 11.67], [10.311, 8.581, 6.435], [8.949, 4.845, 6.186], [3.718, 6.763, 8.893], [0.91, 7.126, 12.654], [7.189, 8.717, 12.962], [8.467, 4.518, 8.986], [4.678, 0.989, 9.544], [1.906, 10.106, 6.889], [2.13, 1.106, 6.312], [8.93, 1.007, 11.581], [5.07, 1.144, 6.527], [5.334, 5.141, 7.545], [3.906, 9.135, 11.313], [4.98, 7.966, 11.604], [5.787, 1.997, 10.118], [7.741, 5.852, 9.476], [7.746, 10.481, 5.914], [3.649, 1.097, 5.729], [9.071, 6.394, 5.681], [5.146, 5.11, 10.192], [6.711, 3.774, 11.777], [9.815, 1.931, 7.414], [0.899, 1.515, 5.314], [3.422, 9.679, 12.738], [9.45, 4.824, 7.743], [9.256, 0.728, 8.352], [8.181, 7.773, 7.841], [7.981, 8.925, 5.474], [2.072, 3.451, 13.295], [7.428, 1.349, 12.098], [8.751, 1.072, 5.197], [0.503, 7.33, 14.268], [7.352, 8.25, 10.37], [1.144, 3.099, 9.911], [9.55, 7.974, 17.233], [7.079, 9.361, 23.374], [2.341, 9.009, 17.144], [8.829, 6.777, 22.275], [5.326, 1.525, 22.272], [3.469, 6.196, 19.047], [5.326, 6.774, 22.276], [7.06, 7.933, 17.57], [7.052, 7.831, 19.569], [0.904, 2.128, 18.201], [6.475, 4.406, 19.893], [10.118, 5.597, 17.937], [1.825, 0.156, 23.743], [4.745, 6.005, 17.227], [0.082, 5.368, 21.796], [1.822, 6.751, 20.121], [0.078, 9.363, 23.375], [1.826, 6.775, 22.279], [0.074, 0.117, 21.79], [3.405, 0.244, 17.998], [4.535, 4.25, 19.625], [3.575, 0.112, 21.788], [0.078, 4.111, 23.377], [7.078, 2.638, 21.985], [1.825, 2.962, 23.8], [5.352, 6.682, 20.147], [8.22, 9.563, 17.101], [6.53, 0.318, 17.591], [3.763, 2.024, 14.924], [8.829, 8.212, 23.802], [1.885, 7.028, 17.498], [5.326, 0.153, 23.745], [7.022, 0.758, 19.574], [0.078, 7.894, 21.984], [7.041, 2.764, 19.137], [4.588, 7.033, 14.517], [8.825, 0.154, 23.749], [3.921, 10.009, 19.807], [8.828, 1.526, 22.274], [3.578, 9.361, 23.373], [0.142, 0.562, 19.536], [1.827, 8.215, 23.803], [5.018, 1.333, 20.096], [5.761, 9.408, 19.903], [7.079, 0.111, 21.789], [3.576, 7.887, 21.987], [9.609, 0.534, 17.674], [2.399, 4.523, 18.349], [0.976, 9.31, 18.736], [4.871, 0.954, 16.584], [0.077, 2.645, 21.982], [3.227, 2.832, 18.989], [8.956, 7.163, 20.112], [7.078, 7.888, 21.985], [8.824, 5.403, 23.746], [8.359, 6.231, 17.131], [8.936, 1.386, 20.21], [5.862, 4.119, 14.862], [5.327, 2.961, 23.799], [3.574, 5.36, 21.793], [0.204, 7.241, 18.952], [4.317, 2.607, 17.439], [7.075, 5.362, 21.791], [3.576, 2.638, 21.985], [5.325, 5.403, 23.749], [3.576, 4.11, 23.376], [8.829, 2.962, 23.802], [1.824, 1.527, 22.271], [8.237, 9.58, 19.239], [5.328, 8.212, 23.799], [7.078, 4.109, 23.374], [1.827, 5.404, 23.755], [0.727, 3.294, 15.789], [1.256, 0.372, 16.021], [4.882, 2.091, 12.656], [3.62, 8.324, 18.632], [7.951, 4.146, 16.604], [4.239, 0.575, 13.738], [3.439, 4.753, 15.208], [8.589, 3.696, 13.911], [5.303, 5.808, 15.557], [9.056, 1.86, 15.666], [7.637, 3.044, 15.253], [4.462, 4.785, 12.653], [3.981, 9.871, 15.555], [1.998, 1.29, 20.163], [0.347, 5.868, 14.953], [1.638, 8.218, 15.041], [0.233, 1.7, 16.553], [8.161, 9.861, 15.106], [7.318, 5.723, 18.73], [1.226, 5.173, 16.778], [6.398, 1.671, 15.245], [0.147, 4.147, 13.984], [3.706, 3.554, 13.901], [3.376, 8.491, 14.262]]}, "structure_after_r2SCAN": {"cell_angstrom": [10.5, 10.5, 29.0], "elements": "Si O Si Si Si O O O O Si O O Si O O O O O Si O O Si O O Si Si O Si O Si O O O O Si O O Si O Si O O O Si Si O Si Si Si O Si O O O Si O O O O O O O O Si O O O O O Si O O O Hf Hf Hf Hf Hf Hf O Hf O Hf O O O O O Hf Hf O O O O Hf O O O Hf O O O O O Hf O O O O Hf Hf Hf Hf O O O O O O O O Hf O Hf O O O Hf O O O O Hf O O O O Hf O Hf O O Hf O O O O O O Mg O O W O W O O O O O W O O Mg O Mg W Mg", "tags": "111101100011101111100011001001100010010001111001001111000110010000110111121221211111212122211222211112121211212212112211112112211122112222221222111111111111111111111111", "positions_angstrom": [[8.493, 9.372, 13.603], [9.272, 10.255, 12.434], [6.563, 7.898, 11.725], [2.383, 7.41, 9.456], [8.864, 7.868, 6.356], [10.086, 2.198, 11.907], [1.646, 6.267, 10.32], [5.533, 2.681, 6.693], [7.373, 4.471, 6.053], [2.384, 2.802, 8.909], [6.952, 6.63, 15.456], [9.173, 3.753, 10.135], [5.768, 5.115, 11.646], [10.433, 10.126, 8.584], [4.816, 10.259, 10.5], [8.865, 1.007, 9.908], [9.728, 7.153, 10.338], [3.234, 1.679, 9.686], [8.324, 7.352, 9.451], [9.747, 3.645, 5.404], [7.304, 3.575, 8.497], [9.928, 2.061, 5.784], [6.733, 6.333, 12.084], [9.44, 8.125, 14.002], [4.35, 5.27, 8.813], [6.373, 3.944, 7.204], [2.684, 8.7, 10.375], [0.784, 9.171, 7.572], [3.167, 4.187, 8.694], [0.377, 6.443, 11.29], [0.124, 4.868, 11.828], [6.188, 0.344, 5.675], [8.029, 0.079, 7.52], [1.421, 7.861, 8.258], [10.488, 3.452, 10.956], [2.064, 2.247, 7.446], [4.922, 0.519, 8.027], [6.164, 2.341, 11.629], [10.311, 8.581, 6.435], [8.949, 4.845, 6.186], [3.718, 6.763, 8.893], [0.834, 7.242, 12.604], [7.106, 8.838, 12.903], [8.459, 4.53, 8.985], [4.696, 1.018, 9.538], [1.906, 10.106, 6.889], [2.13, 1.106, 6.312], [8.92, 1.069, 11.551], [5.07, 1.144, 6.527], [5.334, 5.141, 7.545], [3.926, 9.183, 11.279], [4.962, 7.973, 11.518], [5.794, 2.056, 10.069], [7.731, 5.863, 9.468], [7.746, 10.481, 5.914], [3.649, 1.097, 5.729], [9.071, 6.394, 5.681], [5.187, 5.132, 10.157], [6.722, 3.837, 11.746], [9.815, 1.931, 7.414], [0.899, 1.515, 5.314], [3.459, 9.765, 12.688], [9.45, 4.824, 7.743], [9.256, 0.728, 8.352], [8.181, 7.773, 7.841], [7.981, 8.925, 5.474], [2.054, 3.581, 13.185], [7.418, 1.415, 12.058], [8.751, 1.072, 5.197], [0.424, 7.504, 14.207], [7.352, 8.283, 10.339], [1.146, 3.116, 9.904], [9.539, 8.286, 17.131], [7.049, 9.768, 23.244], [2.318, 9.322, 17.081], [8.799, 7.184, 22.145], [5.296, 1.932, 22.143], [3.453, 6.512, 18.97], [5.297, 7.182, 22.146], [7.048, 8.256, 17.444], [7.012, 8.174, 19.436], [0.878, 2.431, 18.075], [6.493, 4.724, 19.792], [10.095, 5.904, 17.858], [1.796, 0.563, 23.614], [4.672, 6.278, 17.119], [0.052, 5.776, 21.666], [1.802, 7.11, 20.014], [0.048, 9.771, 23.245], [1.797, 7.182, 22.15], [0.044, 0.525, 21.661], [3.38, 0.582, 17.915], [4.555, 4.584, 19.523], [3.546, 0.52, 21.659], [0.048, 4.519, 23.247], [7.049, 3.045, 21.855], [1.795, 3.369, 23.67], [5.32, 7.044, 20.023], [8.21, 9.871, 16.996], [6.526, 0.636, 17.471], [3.74, 2.184, 14.847], [8.799, 8.62, 23.672], [1.86, 7.34, 17.406], [5.297, 0.561, 23.616], [6.998, 1.104, 19.45], [0.049, 8.301, 21.855], [7.017, 3.101, 18.983], [4.529, 7.206, 14.375], [8.796, 0.562, 23.62], [3.889, 10.338, 19.718], [8.799, 1.933, 22.144], [3.548, 9.768, 23.243], [0.118, 0.909, 19.443], [1.797, 8.622, 23.673], [4.97, 1.704, 19.955], [5.735, 9.772, 19.784], [7.05, 0.518, 21.659], [3.547, 8.295, 21.858], [9.605, 0.824, 17.578], [2.398, 4.823, 18.28], [0.956, 9.639, 18.679], [4.841, 1.236, 16.499], [0.047, 3.053, 21.852], [3.284, 3.139, 18.896], [8.915, 7.517, 19.989], [7.048, 8.295, 21.856], [8.794, 5.811, 23.616], [8.357, 6.524, 17.02], [8.912, 1.747, 20.08], [5.825, 4.35, 14.8], [5.298, 3.369, 23.669], [3.544, 5.768, 21.663], [0.175, 7.562, 18.863], [4.337, 2.922, 17.311], [7.045, 5.769, 21.661], [3.547, 3.046, 21.856], [5.296, 5.81, 23.619], [3.546, 4.517, 23.246], [8.799, 3.37, 23.672], [1.795, 1.934, 22.141], [8.203, 9.917, 19.129], [5.298, 8.62, 23.67], [7.048, 4.517, 23.244], [1.797, 5.812, 23.626], [0.746, 3.525, 15.677], [1.261, 0.607, 15.931], [4.854, 2.192, 12.577], [3.601, 8.652, 18.546], [7.97, 4.442, 16.472], [4.218, 0.704, 13.686], [3.372, 4.936, 15.114], [8.561, 3.911, 13.79], [5.268, 6.04, 15.465], [9.042, 2.108, 15.579], [7.633, 3.292, 15.158], [4.453, 4.906, 12.58], [3.931, 10.066, 15.514], [1.972, 1.669, 20.049], [0.297, 6.057, 14.918], [1.529, 8.447, 14.924], [0.239, 1.948, 16.452], [8.125, 10.078, 14.983], [7.298, 6.042, 18.608], [1.213, 5.447, 16.725], [6.394, 1.923, 15.138], [0.129, 4.347, 13.934], [3.667, 3.725, 13.841], [3.304, 8.66, 14.253]]}, "run_times": ["melt and quench of 2 cells with the learned potential PET-MAD, 64 runs (168 atoms): 2,163 to 6,279 s each on 4 vCPUs (AMD EPYC, Intel Xeon).", "r²SCAN relaxation, 128 runs (168 atoms): 108 to 1,215 s each on 16 vCPUs (AMD EPYC, Intel Xeon).", "HSE06 single point, 4 runs (168 atoms): 489 to 774 s each on 16 vCPUs (AMD EPYC)."]}